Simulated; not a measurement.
{"formula": "LiCl2", "space_group": "P-1", "property": "refractive index and optical absorption", "method": {"name": "r²SCAN+rVV10 by independent particles, moved to HSE06's gap, without excitons, local fields, phonons or spin–orbit coupling", "program": "dft", "known_error": "In our tests on 54 crystals with direct gaps over 1.2 eV, it missed the refractive index measured below the gap by 3% on average, while Abbe numbers were about a quarter too high, and absorption near the edge was often only half the measured."}, "notes": ["Local fields, which are strong in a molecule or a molecular ion, would lower the index most along its bonds, and can halve the birefringence.", "The onsets rest on HSE06's gap, which is too narrow in such halides, and leave out excitons, which lower a real edge and so take back part of that error. In our tests on five, that gap lay from 1.5 eV under the measured edge of absorption to 0.3 above it.", "Coordinates of k are in the reciprocal axes of the conventional cell.", "The remaining notes are on the crystal's structure and ground state.", "The gap of a halide in r²SCAN+rVV10 is typically 25 to 35% too narrow, by our tests."], "caution": "The crystal's structure or ground state is in some doubt; see the notes after the results.", "structure": {"cell": {"a": 3.802, "b": 3.828, "c": 9.167, "alpha": 97.07, "beta": 101.19, "gamma": 104.68}, "sites": [["Li", "2i", 0.1012, 0.2562, 0.3652], ["Cl", "2i", 0.095, 0.1125, 0.9149], ["Cl", "2i", 0.3031, 0.3586, 0.6465]], "relaxed_in": "r²SCAN+rVV10", "starting_structure": "a calculated one from the Alexandria database"}, "values": {"refractive_index_at_long_wavelengths": 1.79, "electronic_permittivity": 3.26, "refractive_index_at_589_nm": 1.83, "refractive_index_at_589_nm_by_polarisation": {"at 25° from a": 1.61, "at 46° from b": 1.62, "at 24° from c": 2.27}, "birefringence_at_long_wavelengths": 0.563, "birefringence_at_589_nm": 0.655, "abbe_number": 23, "onset_of_direct_absorption_at_1_per_μm_eV": 4.4, "onset_above_band_gap_eV": 0.24, "onset_of_direct_absorption_at_10_per_μm_eV": 4.67, "direct_absorption_at_589_nm_per_μm": 0, "efficiency_of_an_ideal_solar_cell_0.5_μm_thick_by_direct_absorption_percent": 0.0}, "ground_state": {"method": "r²SCAN+rVV10", "program": "dft", "energy_above_hull_meV_per_atom": 37, "magnetic_order": "none"}, "notes_on_the_results": {"notes": ["Every transition is moved up by 1.18 eV, which makes the least direct gap 4.38 eV, as in HSE06. The band gap in HSE06 is 4.16 eV, and without phonons nothing is absorbed between the two.", "The transition across r²SCAN+rVV10's least direct gap, at a point near k = (0.26, 0.16, −0.13), is weak: its Kane energy 2|p|²/m is 0.05 eV, as a mean over polarisations. The first transition at that point whose mean Kane energy is 1 eV or more lies 0.50 eV higher.", "Some polarisation reaches 1 per μm at 4.38 eV, and at 4.99 eV all of them do, a spread of 0.61 eV. The first polarisation lies at 12° from c and the last at 37° from b, 79° apart.", "Up to 11 eV, the mean ε₂, smoothed by 0.1 eV, has peaks of 7.2 at 4.9 eV, 1.2 at 6.6 eV and 5.7 at 9.7 eV.", "The mean indices, the absorption, its onsets and the efficiency are from n and k averaged over the three principal polarisations, whose permittivities are the eigenvalues of the complex tensor. The electronic permittivity is the mean of those eigenvalues in the static limit, and so needn't be the mean index squared.", "The remaining notes are on the crystal's structure and ground state.", "The crystal's relaxation moved far from the starting structure.", "The crystal's strongest bonds, judged by their lengths, formed layers before its relaxation, and now form a three-dimensional network."]}, "run_times": {"this_property": ["HSE06 single point with band energies (6 atoms, 50 k-points, bands at 13 k-points): 6 s on 16 vCPUs (AMD EPYC).", "r²SCAN+rVV10 single point with independent-particle optics (6 atoms, 162 k-points, 42 bands, k·p interpolation between the k-points): 50 s on 4 vCPUs (Intel Xeon).", "r²SCAN+rVV10 single point with independent-particle optics (6 atoms, 162 k-points, 1 k-point for the optics, 12 empty bands): 23 s on 4 vCPUs (Intel Xeon).", "Together these used 6.5 vCPU-minutes."]}}